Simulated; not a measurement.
{"film": "amorphous Ga–Zn oxide (Ga:Zn = 1:5)", "defect": "one added H", "method": "Plane-wave PAW DFT in VASP 6.6.1, with the potentials In_d, Ga_d_GW, Zn, O and H, at 450 eV, in a periodic amorphous cell of about 72 metal atoms, made self-consistent at the one k-point (¼, ¼, ¼). Each run begins with a rough one in PBEsol, which in a charged cell gives a BRMIX warning, as it starts from neutral atoms. Every run is a single point at a structure that r²SCAN relaxed in our DFT code, in a cell that a learned potential had quenched. A defect's structure is a minimum from a search about one site. It needn't be the lowest there, nor its charge the stable one. The cell has one defect for about 100 O, and a uniform background cancels any charge. Its O are matched to the perfect film's by the least movement, which also names any vacant site, and a distance from the defect is from the nearest of that site and its H. The O K edge is the absorption of X-rays by one O's 1s electron, in the dipole approximation, as the mean of three polarisations. The cell is made self-consistent, without spin, with a whole 1s electron or half of one taken from that O and from the cell, in the meta-GGA r²SCAN or LAK. With that density held, the empty levels are found at four special k-points. A line's energy is its level, plus the cost in total energy of the whole hole in the same functional, plus one constant for each method, which puts crystalline ZnO's highest peak at 537.6 eV, the median of seven published spectra, which span 1.1 eV. Lines are Gaussians, 1 eV wide at half height, and there are no vibrations or excitations of a second electron. Everything is for 528 to 548 eV. The edge is where the cross-section first reaches 0.25 Mb, the mean energy is weighted by it, and a peak is a maximum that stands out by 3% of the highest. An initial-state shift is the depth of r²SCAN's 1s level with no hole, less the mean in the perfect cell. For that, the levels of the half of the atoms that lie furthest from the defect are aligned with the perfect cell's. The O is the hydroxyl's, or at a vacancy the one within 4 Å whose level the vacancy changes most, up or down. It's compared with the O at the same site of the perfect film. A film's spectrum would be the mean over all its O. The initial-state shifts aren't corrected for the charged defect's periodic images or background. In, Ga and Zn count as bonded to O within 2.65, 2.35 and 2.5 Å, and to H within 2.45, 2.2 and 2.25, and H to O within 1.3.", "film's_making": "The film is modelled by 7 cubic, periodic and stoichiometric cells of 150 atoms, with no surface and no hydrogen of their own. A learned potential cooled each from a melt, at 30 K/ps from 1,900 to 700 K, at no pressure. Most compositions were cooled more slowly, but those like this one then tend to crystallise. 1 more of this film's cells was dropped for beginning to crystallise. r²SCAN relaxed the cells to zero pressure, though a cube keeps a shear stress of about 1 GPa, and aged them: it put a vacancy (neutral, and +2) or a proton at each O, or a hydride beside each metal atom, relaxed, undid that and relaxed again, and kept any form that was over 0.04 eV lower with no O–O or metal–metal bond. A wider search can still find lower ones. A sputtered or ALD film isn't made so, and its structure may differ.", "known_errors": "At three sites in r²SCAN with a whole hole, a 3×3×3 mesh in place of the four k-points changed the cross-section by 1% on average, and moved the edge and peaks by at most 0.1 eV, though a faint peak can come or go. No larger cell was tried, and no second code has repeated a spectrum.", "lab_check": "Six measured peaks of crystalline β-Ga₂O₃, In₂O₃ and Mg(OH)₂ were compared with our nearest ones. On the scale that we had fixed beforehand, from the highest peaks of ZnO and MgO, r²SCAN's with a whole hole were 1.0 eV off on average, or 30% of the peaks' spacing, which misses our bar of 15%. That matched different peaks of MgO, so after seeing the spectra we set the scale here on ZnO alone. On it the miss is 0.5 eV (15%) with a whole hole in either functional, which is no fresh test. Half a hole does as well on the oxides, but gives no separate first peak in the hydroxide. The heights weren't checked, and we found no measured spectrum of a film like these or of a defect.", "series": "O K edges: added H atoms in amorphous Ga–Zn oxide (Ga:Zn = 1:5)", "cell": {"name": "cell 3, site 146", "atoms_with_no_defect": "Ga12 Zn60 O78", "side_Å": 12.41, "film's_density_g/cm³": 5.27}, "charge": "+1", "hydrogen_is": "a hydroxyl", "atoms_within_4_Å_of_the_defect_or_described_below,_by_their_numbers_in_this_cell,_xyz_in_Å": "H 150: 0.00 0.00 0.00; O 146: 0.53 0.81 -0.12; O 145: -1.36 -1.74 0.15; Zn 67: 2.40 0.11 -0.40; Zn 27: -0.07 1.41 -1.99; Zn 66: 0.00 2.06 1.43; Zn 25: 0.24 -2.52 -0.54; O 104: 1.66 -1.48 -1.40; Zn 42: -1.62 -1.15 1.96; O 100: -1.64 0.31 -2.25; Zn 50: -2.64 -0.75 -0.95; O 147: -1.43 0.63 2.64; O 101: 3.06 -0.59 1.32; O 105: 1.12 1.44 2.88; O 133: 0.29 -1.65 3.04; Zn 28: 1.95 -1.95 2.17; O 93: -1.63 3.06 1.09; Zn 48: 1.49 -0.85 -3.23; O 140: -0.22 3.27 -1.65; O 126: 1.61 -3.37 0.69; O 98: 0.98 1.00 -3.58; Zn 54: 0.00 0.20 3.92; Zn 35: 2.96 1.18 2.34; O 77: 1.48 3.53 0.98", "about_this_form": ["The film doesn't go back once this defect is undone, so its changes include a lasting rearrangement."], "O": "atom 146", "is": "a hydroxyl's O", "neighbours_(and_how_many_O_each_metal_has)": "Zn at 2.02 Å (4 O), Zn at 2.06 Å (5 O), Zn at 2.06 Å (4 O); H at 0.975 Å", "from_the_defect_Å": 0.97, "in_the_perfect_film": "Ga at 1.95 Å (4 O), Zn at 1.95 Å (4 O), Zn at 1.96 Å (4 O), Zn at 2.02 Å (4 O)", "moved_from_there_Å": 0.66, "initial-state_shift_in_r²SCAN_eV": 0.94, "of_which_the_change_from_the_perfect_film_eV": 0.69, "absorption_in_the_perfect_film": {"cross-section_in_Mb_at_every_0.5_eV_from_528_eV": {"r²SCAN, whole hole": "0.00 0.00 0.00 0.00 0.00 0.00 0.01 0.03 0.09 0.22 0.43 0.64 0.84 1.01 1.06 1.02 0.98 0.98 1.05 1.02 1.00 0.96 0.75 0.55 0.47 0.42 0.39 0.38 0.37 0.39 0.42 0.41 0.39 0.40 0.39 0.37 0.37 0.37 0.39 0.37 0.34", "r²SCAN, half a hole": "0.00 0.00 0.00 0.00 0.00 0.01 0.03 0.07 0.15 0.27 0.39 0.53 0.72 0.87 0.97 1.01 0.96 1.07 1.19 1.23 1.32 1.27 1.03 0.81 0.68 0.57 0.51 0.49 0.49 0.51 0.52 0.51 0.50 0.47 0.44 0.44 0.44 0.47 0.45 0.40 0.40", "LAK, whole hole": "0.00 0.00 0.00 0.00 0.00 0.00 0.01 0.04 0.11 0.24 0.45 0.64 0.83 1.00 1.04 0.99 0.92 0.92 0.99 0.96 0.97 0.94 0.72 0.54 0.45 0.40 0.37 0.37 0.37 0.38 0.40 0.39 0.37 0.39 0.38 0.36 0.36 0.36 0.38 0.36 0.34"}, "peaks_in_eV_(and_Mb)": {"r²SCAN, whole hole": "534.9 (1.06), 537.1 (1.06), 543.1 (0.42)", "r²SCAN, half a hole": "535.4 (1.01), 538.1 (1.33)", "LAK, whole hole": "534.9 (1.04), 537.1 (0.99), 543.0 (0.40)"}, "edge_eV": {"r²SCAN, whole hole": 532.58, "r²SCAN, half a hole": 532.44, "LAK, whole hole": 532.51}, "mean_energy_eV": {"r²SCAN, whole hole": 538.79, "r²SCAN, half a hole": 539.12, "LAK, whole hole": 538.74}}, "absorption_with_the_defect": {"cross-section_in_Mb_at_every_0.5_eV_from_528_eV": {"r²SCAN, whole hole": "0.00 0.00 0.00 0.00 0.00 0.00 0.00 0.00 0.00 0.03 0.08 0.17 0.33 0.59 0.88 1.13 1.27 1.19 1.08 1.15 1.29 1.34 1.23 0.94 0.72 0.60 0.48 0.39 0.36 0.36 0.35 0.39 0.43 0.43 0.42 0.38 0.36 0.39 0.40 0.39 0.36", "r²SCAN, half a hole": "0.00 0.00 0.00 0.00 0.00 0.00 0.00 0.00 0.01 0.03 0.07 0.14 0.24 0.36 0.53 0.72 0.89 0.94 0.94 0.99 1.17 1.47 1.68 1.59 1.32 0.96 0.69 0.58 0.54 0.49 0.51 0.54 0.54 0.56 0.53 0.46 0.46 0.48 0.48 0.45 0.43", "LAK, whole hole": "0.00 0.00 0.00 0.00 0.00 0.00 0.00 0.00 0.00 0.03 0.09 0.18 0.33 0.58 0.87 1.13 1.31 1.24 1.10 1.12 1.22 1.27 1.18 0.93 0.71 0.60 0.50 0.41 0.36 0.35 0.33 0.36 0.40 0.41 0.41 0.38 0.35 0.36 0.39 0.40 0.37"}, "peaks_in_eV_(and_Mb)": {"r²SCAN, whole hole": "536.0 (1.27), 538.4 (1.34), 544.2 (0.43), 547.0 (0.41)", "r²SCAN, half a hole": "539.0 (1.68), 544.6 (0.56)", "LAK, whole hole": "536.1 (1.31), 538.5 (1.27), 544.3 (0.41)"}, "edge_eV": {"r²SCAN, whole hole": 533.79, "r²SCAN, half a hole": 534.05, "LAK, whole hole": 533.78}, "mean_energy_eV": {"r²SCAN, whole hole": 539.35, "r²SCAN, half a hole": 540.09, "LAK, whole hole": 539.3}}, "change_from_the_perfect_film_eV": {"edge": {"r²SCAN, whole hole": 1.21, "r²SCAN, half a hole": 1.62, "LAK, whole hole": 1.26}, "mean energy": {"r²SCAN, whole hole": 0.56, "r²SCAN, half a hole": 0.97, "LAK, whole hole": 0.56}}, "run_times": ["r²SCAN ground state, with core levels and field gradients, in VASP, 2 runs (150 to 151 atoms): 329 to 337 s each on 16 vCPUs (AMD EPYC).", "r²SCAN single point with a core hole, and its absorption at that density, in VASP, 2 runs (150 to 151 atoms): 1,555 to 2,077 s each on 16 vCPUs (AMD EPYC).", "r²SCAN single point with half a core hole, and its absorption at that density, in VASP, 2 runs (150 to 151 atoms): 1,232 to 1,461 s each on 16 vCPUs (AMD EPYC, Intel Xeon).", "LAK single point with a core hole, and its absorption at that density, in VASP, 2 runs (150 to 151 atoms): 1,472 to 1,573 s each on 16 vCPUs (AMD EPYC, Intel Xeon).", "LAK ground state, with core levels and field gradients, in VASP, 2 runs (150 to 151 atoms): 434 to 570 s each on 16 vCPUs (AMD EPYC, Intel Xeon)."]}